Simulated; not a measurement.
{"material": "HfPt₃ on BeTe(001)", "family": "metallic compounds on III–V and II–VI semiconductors", "design": {"semiconductor": "BeTe", "face": "(001)", "contact": "HfPt3"}, "name": "HfPt₃ on BeTe(001)", "semiconductor": "BeTe", "semiconductor_face": "(001)", "contact": "HfPt3", "contact_structure": "relaxed from COD 1523507", "contact_space_group": "P6_3/mmc", "spin": "none, so any magnetic order is left out", "terminating_element": null, "segregated_element": null, "method": "Periodic cells of alternating semiconductor and contact, each with two interfaces and its own orientation of the contact, which takes the strain. The learned potential PET-MAD chose each cell's endings and arrangement. Our DFT code then relaxed all but the semiconductor's middle in r²SCAN (PAW, 480 eV). A barrier joins r²SCAN's Fermi level to the bulk's HSE06 band edges through the electrostatic potential in that middle, with spin–orbit coupling in the valence edge. It and the interface energy are means of the cell's two interfaces. The interface energy is against the bulk semiconductor and the strained contact, whose strain energy is the learned potential's, at the chemical potentials given, which are in the middle of any range that is left free, and against the pure element for any added atoms. That with no reservoir has each cell at the potentials that favour it least, of those that the two crystals allow. A relaxation has settled once its forces are under 0.12 eV/Å and the next step promises under 0.03 eV, or once they are under 0.35 eV/Å and two steps have gained under 0.03 eV.", "check_against_measurements": {"summary": "This method failed its comparison with measurements on such contacts. Against 47 published barriers of cleanly laid contacts on III–V crystals, nearly all pure metals and two on an antimony-covered face, it was 0.30 eV off (root mean square), and 0.19 eV too low on average. The difference between two contacts on one crystal was 0.22 eV off, which is worse than the 0.17 eV of predicting none, though the difference between two semiconductors under one metal did beat that. These compounds, the ordered alloys and interface energies are unchecked. So these values are this method's, and aren't known to be a real contact's.", "properties": {}}, "notes": ["with one cell, the barrier is that of the arrangement found, and another search could give a different one", "every interface is clean and at 0 K; the search lets the outer 3 to 4 Å of each crystal mix, which for a reactive metal can take up most or all of the contact, as that may be only 11 Å thick", "the search is short and can miss the lowest arrangement, and the barriers have no image lowering or band bending", "the k-mesh is shifted to leave out the zone's centre, so states at a band's very edge aren't sampled; a negative barrier means that the Fermi level lies in the band, and its size is rough", "VASP supplied the band edges' small steps from the k-mesh to the true extrema, and the spin–orbit shift", "the comparison with measurements above has no II–VI crystal; in a separate one, electron barriers on ZnS, ZnTe and CdTe were nearly 0.4 eV too low"], "electron_barrier_eV": 1.77, "hole_barrier_eV": 0.64, "hse06_band_gap_eV": 2.41, "interface_energy_J_per_m2": 1.27, "interface_energy_with_no_reservoir_J_per_m2": 1.65, "values_are": "means over the cells", "cells_without_a_result": 0, "barrier_standard_error_eV": 0.14, "barrier_standard_error_is": "from the 0.14 eV by which such a contact's cells usually scatter", "chemical_potentials_against_the_elements_eV": {"Be": -0.47, "Te": -0.47, "Hf": -2.3, "Pt": -0.77}, "cells": [{"contact_face": "(0001)", "contact_strains_percent": [-0.1, -3.9], "area_angstrom2": 80.1, "formula": "Be40Hf27Pt83Te35", "electron_barrier_eV": 1.77, "hole_barrier_eV": 0.64, "interface_energy_J_per_m2": 1.27, "rough_electron_barriers_at_the_semiconductors_upper_and_lower_faces_from_the_field_in_its_middle_eV": [1.83, 1.71], "k_mesh": [6, 2, 1], "largest_force_eV_per_angstrom": 0.066, "relaxation_settled": true, "thickest_mixed_layer_angstrom": 0.6, "contact_atoms": 110, "contact_atoms_over_3.6_angstrom_from_the_semiconductors": 85, "structure_from_the_learned_potential": {"lattice_angstrom": [[4.002, 4.002, 0.0], [-12.007, 8.005, 0.0], [4.172, -1.417, 42.93]], "species": ["Pt", "Pt", "Pt", "Pt", "Pt", "Pt", "Hf", "Pt", "Pt", "Pt", "Hf", "Hf", "Hf", "Hf", "Hf", "Pt", "Pt", "Pt", "Pt", "Pt", "Pt", "Pt", "Pt", "Pt", "Be", "Be", "Be", "Be", "Be", "Pt", "Te", "Te", "Te", "Te", "Te", "Be", "Be", "Be", "Be", "Be", "Te", "Te", "Te", "Te", "Te", "Be", "Be", "Be", "Be", "Be", "Te", "Te", "Te", "Te", "Te", "Be", "Be", "Be", "Be", "Be", "Te", "Te", "Te", "Te", "Te", "Be", "Be", "Be", "Be", "Be", "Te", "Te", "Te", "Te", "Te", "Be", "Be", "Be", "Be", "Be", "Te", "Te", "Te", "Te", "Te", "Be", "Be", "Be", "Be", "Be", "Te", "Te", "Te", "Te", "Te", "Pt", "Be", "Be", "Be", "Be", "Be", "Pt", "Pt", "Pt", "Pt", "Pt", "Pt", "Pt", "Pt", "Pt", "Hf", "Hf", "Hf", "Hf", "Hf", "Pt", "Pt", "Pt", "Hf", "Pt", "Pt", "Pt", "Pt", "Pt", "Pt", "Pt", "Pt", "Pt", "Pt", "Pt", "Pt", "Pt", "Pt", "Pt", "Hf", "Hf", "Hf", "Pt", "Pt", "Pt", "Hf", "Hf", "Hf", "Pt", "Pt", "Pt", "Pt", "Pt", "Pt", "Pt", "Pt", "Pt", "Pt", "Pt", "Pt", "Pt", "Pt", "Pt", "Hf", "Hf", "Hf", "Pt", "Pt", "Pt", "Pt", "Pt", "Pt", "Hf", "Hf", "Hf", "Pt", "Pt", "Pt", "Pt", "Pt", "Pt", "Pt", "Pt", "Pt", "Pt", "Pt", "Pt", "Hf", "Hf", "Hf"], "cartesian_positions_angstrom": [[0.241, 2.562, -14.442], [-0.423, 5.223, -14.464], [2.227, 4.55, -14.429], [-5.744, 6.597, -14.42], [-3.094, 5.914, -14.441], [-5.08, 3.942, -14.404], [-3.771, 8.58, -14.365], [-6.446, 9.266, -14.381], [-8.453, 7.236, -14.368], [-11.104, 7.869, -14.358], [-2.426, 3.226, -14.265], [-9.124, 9.879, -14.15], [-0.221, 1.022, -12.195], [-6.888, 7.747, -12.159], [-1.532, 6.353, -12.189], [-6.202, 5.076, -12.038], [-4.256, 6.981, -12.035], [-0.859, 3.677, -12.024], [1.105, 5.652, -12.002], [1.783, 3.029, -11.939], [-4.878, 9.73, -11.872], [-3.596, 4.336, -11.941], [-9.574, 8.366, -11.786], [-7.552, 10.362, -11.682], [-3.559, 8.374, -10.439], [-2.362, 3.125, -10.44], [-5.289, 5.942, -10.061], [-9.339, 10.004, -10.093], [-6.058, 9.987, -9.962], [-2.903, 6.031, -9.872], [2.071, 4.029, -8.719], [-9.93, 8.012, -8.566], [-6.032, 7.949, -8.549], [-6.016, 4.06, -8.385], [-2.005, 4.047, -8.32], [-0.007, 0.022, -7.2], [0.169, 3.976, -7.157], [-4.062, 8.061, -7.036], [-8.009, 7.997, -7.068], [-3.96, 3.964, -6.934], [0.017, 1.992, -5.709], [-8.019, 6.025, -5.637], [-7.992, 10.03, -5.704], [0.014, 5.944, -5.648], [-4.02, 6.027, -5.641], [-6.004, 10.006, -4.245], [-2.001, 6.004, -4.245], [-6.004, 6.004, -4.245], [2.001, 2.001, -4.245], [-2.001, 2.001, -4.245], [-10.006, 8.005, -2.83], [-2.001, 8.005, -2.83], [-6.004, 8.005, -2.83], [2.001, 4.002, -2.83], [-2.001, 4.002, -2.83], [-4.002, 8.005, -1.415], [0.0, 4.002, -1.415], [-4.002, 4.002, -1.415], [-8.005, 8.005, -1.415], [4.002, 4.002, -1.415], [-8.005, 6.004, 0.0], [0.0, 6.004, 0.0], [-4.002, 6.004, 0.0], [-8.005, 10.006, 0.0], [0.0, 2.001, 0.0], [-2.001, 6.004, 1.415], [2.001, 2.001, 1.415], [-2.001, 2.001, 1.415], [-6.004, 6.004, 1.415], [-6.004, 10.006, 1.415], [-2.001, 8.005, 2.83], [2.001, 4.002, 2.83], [-2.001, 4.002, 2.83], [-6.004, 8.005, 2.83], [-10.006, 8.005, 2.83], [0.0, 4.002, 4.245], [-8.005, 8.005, 4.245], [4.002, 4.002, 4.245], [-4.002, 4.002, 4.245], [-4.002, 8.005, 4.245], [-0.005, 5.985, 5.681], [-8.03, 10.022, 5.7], [-0.014, 2.003, 5.687], [-4.005, 5.992, 5.654], [-7.973, 6.009, 5.61], [-5.935, 10.077, 7.003], [-6.014, 5.974, 7.03], [-2.021, 5.878, 7.049], [-2.007, 1.911, 7.13], [1.931, 2.08, 7.183], [-5.908, 8.036, 8.35], [-2.039, 7.947, 8.449], [-2.061, 3.929, 8.519], [-9.945, 8.019, 8.504], [1.987, 4.028, 8.687], [-7.824, 8.858, 9.91], [-0.114, 4.147, 10.056], [-3.946, 3.454, 10.083], [-4.187, 8.022, 10.061], [-7.272, 11.029, 10.335], [-5.852, 5.192, 10.517], [0.015, 5.677, 11.72], [-1.978, 3.642, 11.689], [-6.061, 9.604, 11.902], [-5.323, 6.93, 11.869], [0.622, 2.961, 11.912], [-8.761, 10.302, 11.985], [-3.437, 8.904, 12.013], [-10.71, 8.332, 12.032], [-4.611, 4.25, 12.084], [-8.052, 7.563, 12.208], [-1.365, 0.954, 12.139], [-2.644, 6.259, 12.267], [-0.5, 4.042, 14.168], [-7.164, 10.723, 14.254], [-6.469, 8.033, 14.407], [-2.501, 2.059, 14.374], [2.17, 3.365, 14.375], [-5.818, 5.397, 14.379], [-8.513, 6.005, 14.427], [-3.819, 7.388, 14.456], [-1.116, 6.719, 14.454], [-3.132, 4.713, 14.466], [-9.165, 8.721, 14.448], [0.175, 1.391, 14.429], [-0.039, 5.601, 16.757], [-10.714, 8.27, 16.757], [-5.372, 6.936, 16.78], [-7.371, 4.949, 16.785], [-2.025, 3.606, 16.754], [-8.702, 10.284, 16.749], [-4.709, 4.274, 16.791], [0.634, 2.952, 16.728], [-6.047, 9.61, 16.764], [-2.702, 6.276, 16.827], [-1.374, 0.942, 16.771], [-8.043, 7.612, 16.798], [-4.277, 5.823, 19.144], [1.058, 4.486, 19.11], [-9.614, 7.158, 19.122], [-3.58, 3.15, 19.097], [-10.258, 9.829, 19.08], [-4.923, 8.496, 19.118], [-6.914, 6.486, 19.137], [-1.577, 5.147, 19.134], [-8.249, 11.82, 19.112], [-2.252, 7.849, 19.144], [-0.914, 2.511, 19.108], [-7.588, 9.184, 19.121], [-4.707, 4.275, 21.481], [0.629, 2.942, 21.455], [-6.043, 9.613, 21.471], [-7.377, 4.945, 21.482], [-2.038, 3.608, 21.469], [-8.711, 10.281, 21.461], [-0.035, 5.61, 21.47], [-10.711, 8.279, 21.464], [-5.376, 6.944, 21.485], [-2.706, 6.278, 21.489], [-1.371, 0.942, 21.463], [-8.044, 7.613, 21.478], [-3.164, 4.711, 23.827], [2.171, 3.375, 23.804], [-8.503, 6.038, 23.82], [-2.502, 2.075, 23.814], [-9.176, 8.738, 23.813], [-3.841, 7.405, 23.831], [-5.838, 5.4, 23.861], [-0.493, 4.062, 23.828], [-7.165, 10.73, 23.843], [-1.14, 6.737, 23.824], [0.197, 1.398, 23.807], [-6.475, 8.065, 23.827], [-0.038, 5.62, 26.157], [-10.709, 8.281, 26.165], [-5.377, 6.95, 26.213], [-7.388, 4.939, 26.199], [-2.046, 3.616, 26.19], [-8.72, 10.272, 26.158], [-4.712, 4.279, 26.192], [0.63, 2.937, 26.169], [-6.04, 9.602, 26.18], [-2.714, 6.285, 26.167], [-1.37, 0.943, 26.137], [-8.044, 7.603, 26.154]]}, "structure_relaxed_in_r2scan": {"lattice_angstrom": [[4.002, 4.002, 0.0], [-12.007, 8.005, 0.0], [4.172, -1.437, 42.899]], "species": ["Pt", "Pt", "Pt", "Pt", "Pt", "Pt", "Hf", "Pt", "Pt", "Pt", "Hf", "Hf", "Hf", "Hf", "Hf", "Pt", "Pt", "Pt", "Pt", "Pt", "Pt", "Pt", "Pt", "Pt", "Be", "Be", "Be", "Be", "Be", "Pt", "Te", "Te", "Te", "Te", "Te", "Be", "Be", "Be", "Be", "Be", "Te", "Te", "Te", "Te", "Te", "Be", "Be", "Be", "Be", "Be", "Te", "Te", "Te", "Te", "Te", "Be", "Be", "Be", "Be", "Be", "Te", "Te", "Te", "Te", "Te", "Be", "Be", "Be", "Be", "Be", "Te", "Te", "Te", "Te", "Te", "Be", "Be", "Be", "Be", "Be", "Te", "Te", "Te", "Te", "Te", "Be", "Be", "Be", "Be", "Be", "Te", "Te", "Te", "Te", "Te", "Pt", "Be", "Be", "Be", "Be", "Be", "Pt", "Pt", "Pt", "Pt", "Pt", "Pt", "Pt", "Pt", "Pt", "Hf", "Hf", "Hf", "Hf", "Hf", "Pt", "Pt", "Pt", "Hf", "Pt", "Pt", "Pt", "Pt", "Pt", "Pt", "Pt", "Pt", "Pt", "Pt", "Pt", "Pt", "Pt", "Pt", "Pt", "Hf", "Hf", "Hf", "Pt", "Pt", "Pt", "Hf", "Hf", "Hf", "Pt", "Pt", "Pt", "Pt", "Pt", "Pt", "Pt", "Pt", "Pt", "Pt", "Pt", "Pt", "Pt", "Pt", "Pt", "Hf", "Hf", "Hf", "Pt", "Pt", "Pt", "Pt", "Pt", "Pt", "Hf", "Hf", "Hf", "Pt", "Pt", "Pt", "Pt", "Pt", "Pt", "Pt", "Pt", "Pt", "Pt", "Pt", "Pt", "Hf", "Hf", "Hf"], "cartesian_positions_angstrom": [[0.266, 2.565, -14.447], [-0.401, 5.217, -14.453], [2.227, 4.539, -14.432], [-5.734, 6.588, -14.433], [-3.091, 5.895, -14.427], [-5.052, 3.951, -14.402], [-3.754, 8.576, -14.366], [-6.428, 9.27, -14.382], [-8.457, 7.218, -14.37], [-11.085, 7.864, -14.359], [-2.408, 3.213, -14.265], [-9.102, 9.877, -14.166], [-0.198, 1.002, -12.216], [-6.899, 7.755, -12.184], [-1.54, 6.364, -12.194], [-6.2, 5.093, -12.066], [-4.257, 6.998, -12.068], [-0.857, 3.676, -12.038], [1.119, 5.668, -11.999], [1.798, 3.028, -11.949], [-4.87, 9.726, -11.842], [-3.599, 4.354, -11.956], [-9.568, 8.371, -11.778], [-7.542, 10.364, -11.674], [-3.498, 8.358, -10.46], [-2.38, 3.203, -10.45], [-5.314, 5.92, -10.088], [-9.348, 9.998, -10.093], [-6.035, 9.972, -9.931], [-2.926, 6.058, -9.849], [2.055, 4.012, -8.719], [-9.926, 7.997, -8.547], [-6.028, 7.928, -8.512], [-6.037, 4.074, -8.345], [-2.014, 4.036, -8.313], [-0.004, 0.024, -7.202], [0.144, 3.975, -7.156], [-4.071, 8.043, -7.01], [-8.004, 7.991, -7.061], [-3.983, 3.965, -6.946], [0.012, 1.987, -5.705], [-8.023, 6.022, -5.625], [-7.999, 10.032, -5.703], [0.018, 5.946, -5.644], [-4.022, 6.016, -5.627], [-6.004, 10.006, -4.245], [-2.001, 6.004, -4.245], [-6.004, 6.004, -4.245], [2.001, 2.001, -4.245], [-2.001, 2.001, -4.245], [-10.006, 8.005, -2.83], [-2.001, 8.005, -2.83], [-6.004, 8.005, -2.83], [2.001, 4.002, -2.83], [-2.001, 4.002, -2.83], [-4.002, 8.005, -1.415], [0.0, 4.002, -1.415], [-4.002, 4.002, -1.415], [-8.005, 8.005, -1.415], [4.002, 4.002, -1.415], [-8.005, 6.004, 0.0], [0.0, 6.004, 0.0], [-4.002, 6.004, 0.0], [-8.005, 10.006, 0.0], [0.0, 2.001, 0.0], [-2.001, 6.004, 1.415], [2.001, 2.001, 1.415], [-2.001, 2.001, 1.415], [-6.004, 6.004, 1.415], [-6.004, 10.006, 1.415], [-2.001, 8.005, 2.83], [2.001, 4.002, 2.83], [-2.001, 4.002, 2.83], [-6.004, 8.005, 2.83], [-10.006, 8.005, 2.83], [0.0, 4.002, 4.245], [-8.005, 8.005, 4.245], [4.002, 4.002, 4.245], [-4.002, 4.002, 4.245], [-4.002, 8.005, 4.245], [-0.005, 5.988, 5.675], [-8.025, 10.027, 5.699], [-0.018, 2.001, 5.679], [-4.003, 5.997, 5.641], [-7.987, 6.013, 5.605], [-5.94, 10.082, 7.02], [-6.017, 5.997, 7.01], [-2.023, 5.885, 7.046], [-2.012, 1.917, 7.133], [1.936, 2.092, 7.165], [-5.894, 8.034, 8.367], [-2.054, 7.981, 8.4], [-2.058, 3.938, 8.513], [-9.976, 8.034, 8.505], [1.986, 4.023, 8.652], [-7.843, 8.84, 9.907], [-0.106, 4.117, 10.08], [-3.888, 3.444, 10.116], [-4.19, 8.044, 10.072], [-7.302, 11.027, 10.337], [-5.833, 5.144, 10.496], [0.0, 5.671, 11.726], [-1.985, 3.633, 11.787], [-6.067, 9.603, 11.908], [-5.327, 6.92, 11.874], [0.616, 2.968, 11.956], [-8.755, 10.287, 12.017], [-3.416, 8.904, 12.004], [-10.716, 8.327, 12.045], [-4.64, 4.243, 12.084], [-8.039, 7.566, 12.231], [-1.393, 0.945, 12.176], [-2.654, 6.243, 12.291], [-0.499, 4.055, 14.217], [-7.176, 10.738, 14.267], [-6.467, 8.054, 14.417], [-2.505, 2.061, 14.398], [2.162, 3.356, 14.414], [-5.83, 5.42, 14.374], [-8.534, 5.999, 14.415], [-3.83, 7.401, 14.456], [-1.111, 6.735, 14.446], [-3.158, 4.693, 14.465], [-9.173, 8.731, 14.467], [0.188, 1.408, 14.447], [-0.04, 5.604, 16.756], [-10.711, 8.264, 16.762], [-5.368, 6.935, 16.776], [-7.366, 4.954, 16.769], [-2.017, 3.613, 16.763], [-8.694, 10.284, 16.753], [-4.703, 4.276, 16.784], [0.634, 2.954, 16.729], [-6.042, 9.609, 16.765], [-2.696, 6.276, 16.82], [-1.371, 0.942, 16.779], [-8.041, 7.609, 16.797], [-4.266, 5.804, 19.137], [1.066, 4.465, 19.106], [-9.607, 7.135, 19.119], [-3.562, 3.138, 19.094], [-10.238, 9.81, 19.084], [-4.904, 8.48, 19.112], [-6.892, 6.466, 19.131], [-1.553, 5.134, 19.126], [-8.226, 11.799, 19.113], [-2.226, 7.85, 19.13], [-0.888, 2.509, 19.103], [-7.564, 9.177, 19.116], [-4.702, 4.276, 21.475], [0.635, 2.941, 21.449], [-6.038, 9.612, 21.466], [-7.371, 4.943, 21.472], [-2.033, 3.608, 21.458], [-8.705, 10.28, 21.457], [-0.028, 5.611, 21.463], [-10.706, 8.279, 21.459], [-5.37, 6.944, 21.474], [-2.7, 6.278, 21.474], [-1.365, 0.94, 21.453], [-8.039, 7.611, 21.466], [-3.17, 4.71, 23.814], [2.16, 3.376, 23.798], [-8.515, 6.035, 23.811], [-2.511, 2.094, 23.802], [-9.186, 8.756, 23.804], [-3.85, 7.419, 23.821], [-5.843, 5.412, 23.841], [-0.497, 4.074, 23.811], [-7.171, 10.742, 23.825], [-1.134, 6.753, 23.812], [0.202, 1.413, 23.796], [-6.471, 8.082, 23.815], [-0.029, 5.613, 26.143], [-10.7, 8.282, 26.155], [-5.371, 6.951, 26.194], [-7.384, 4.93, 26.183], [-2.039, 3.607, 26.174], [-8.716, 10.266, 26.151], [-4.708, 4.277, 26.167], [0.635, 2.932, 26.146], [-6.035, 9.599, 26.164], [-2.713, 6.284, 26.137], [-1.365, 0.932, 26.111], [-8.04, 7.594, 26.127]]}}], "notes_on_the_results": {"notes": ["the search could add or remove atoms at the chemical potentials given, as if from a reservoir, and the interface energy includes what that gained; had the two crystals been their only source, with pure elements left over, the same cells would give 1.65 J/m², or less if those elements reacted in turn"]}, "run_times": ["structure search with the learned potential PET-MAD (185 atoms): 1,077 s on 16 vCPUs (AMD EPYC).", "r²SCAN relaxation in our DFT code (185 atoms): 322 s on 16 vCPUs (AMD EPYC).", "r²SCAN single point in our DFT code (185 atoms): 466 s on 60 vCPUs (AMD EPYC)."]}